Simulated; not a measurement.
{"formula": "Fe4Al3B2", "space_group": "P4/mmm", "property": "magnetic ground state among collinear orders", "method": {"name": "r²SCAN", "program": "dft", "known_error": "On metals of V to Ni other than oxides and halides in our tests, it told rightly whether a magnet has a net moment or is an antiferromagnet in 82 of 96, made strong magnets' net moments 14% too large on average, and gave moments to 13 of 22 that have no magnetic order. Its competing phases and elements may have used one too. Put on one zero, their energies agreed within 0.13 meV per atom in nine of ten, but about one magnetic run in fifty ended in another state."}, "notes": ["The moments are spins alone, and a site's is that within a sphere whose radius is about 0.4 of its atom's shortest bond.", "A label such as Fe1 counts that element's sites, in the structure's order.", "r²SCAN puts the magnetic metals Cr, Fe and Co too low in energy beside many of their compounds, so one that has been made can seem unstable, most of all where that element is among its competing phases.", "r²SCAN can give a metal moments that are too large, or that the real one lacks, and can choose the wrong order."], "caution": "Some of these results are doubtful; see the notes after them.", "structure": {"cell": {"a": 8.059, "c": 2.789}, "sites": [["Fe", "4j", 0.3222, 0.3222, 0], ["Fe", "4l", 0.2608, 0, 0], ["Al", "1b", 0, 0, 0.5], ["Al", "1d", 0.5, 0.5, 0.5], ["Al", "4o", 0.1588, 0.5, 0.5], ["B", "4k", 0.1976, 0.1976, 0.5]], "relaxed_in": "r²SCAN", "starting_structure": "a guess, made by putting other elements into another crystal's structure, and relaxing or resizing it with learned potentials"}, "values": {"magnetic_order": "antiferromagnetic", "kind_of_order_is_decided_in_this_method": true, "net_moment_μB_per_formula_unit": 0.0, "site_moments_μB": {"Fe1": [0.19, -0.19], "Fe2": [1.51, -1.51]}, "list_of_orders": [{"order": "the ground state's order (spins opposed in all of the Fe2–Fe2 pairs at 2.79 Å, none at 2.97 Å and none at 3.86 Å)", "energy_meV_per_magnetic_atom": -94}, {"order": "spins opposed in all of the Fe2–Fe2 pairs at 2.79 Å, none at 2.97 Å and all at 3.86 Å", "energy_meV_per_magnetic_atom": -65}, {"order": "spins opposed in all of the Fe2–Fe2 pairs at 2.79 Å, half at 2.97 Å and all at 3.86 Å", "energy_meV_per_magnetic_atom": -63}, {"order": "spins opposed in all of the Fe2–Fe2 pairs at 2.79 Å, all at 2.97 Å and none at 3.86 Å (0.9 μB on Fe)", "energy_meV_per_magnetic_atom": -21}, {"order": "parallel spins (0.7 μB on Fe)", "energy_meV_per_magnetic_atom": 0}]}, "ground_state": {"method": "r²SCAN", "program": "dft", "energy_above_hull_meV_per_atom": 41}, "notes_on_the_results": {"notes": ["By their coarse meshes of k-points, the list's energies can be several meV off.", "Spins are opposed in all of the Fe2–Fe2 pairs at 2.79 Å and in none at 2.97 Å. The spins form alternating (001) layers, 2.8 Å apart.", "This is the lowest state found from 55 collinear starts. The list's distances and energies, per magnetic atom, are from rougher runs with fewer k-points, on one structure close to the final one. With the two compared states relaxed and with the full k-points, this state lies 66 meV per magnetic atom below the state without moments. The list leaves out further states, from −18.6 up. The atoms that count as magnetic here are half of the Fe."]}}